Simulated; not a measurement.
{"formula": "Dy5Mn2O12", "space_group": "C2/m", "property": "magnetic ground state among collinear orders", "method": {"name": "r²SCAN+U (U = 1.7 eV on Mn)", "program": "our DFT code", "known_error": "On oxides and halides with a U in our tests, it told rightly whether a magnet has a net moment or is an antiferromagnet in 158 of 184, missed measured ordered moments by 0.3 μB on average, and gave an order to 10 of 11 that really have none. Its competing phases and elements may have used any of our builds. Put on one zero, their energies agreed within 0.13 meV per atom in nine of ten, but about one magnetic run in fifty ended in another state."}, "notes": ["The moments are spins alone, and a site's is that within a sphere whose radius is about 0.4 of its atom's shortest bond.", "A label such as O1 counts that element's sites, in the structure's order.", "The polarisation is averaged over about 0.1 eV.", "Dy is calculated as trivalent, with its 4f electrons held in the core, so their moment and levels are left out. Its PAW file is pslibrary's, regenerated with an added f projector that was set by agreement with VASP."], "caution": "Some of these results are doubtful; see the notes after them.", "values": {"magnetic_order_without_4f_moments": "ferromagnetic", "kind_of_order_is_decided_in_this_method": true, "net_moment_without_4f_moments_μB_per_formula_unit": 5.0, "magnetisation_without_4f_moments_T": 0.24, "site_moments_without_4f_moments_μB": {"Mn": 2.56, "O1": -0.09, "O3": -0.06, "O4": -0.1}, "spin_polarisation_at_fermi_level_percent_without_4f_moments": 98, "whole_band_gap_of_the_insulating_spin_eV": 2.97, "list_of_orders": [{"order": "parallel spins", "energy_meV_per_magnetic_atom": 0}, {"order": "spins opposed in none of the Mn–Mn pairs at 2.79 Å, half at 6.11 Å and half at 7.17 Å", "energy_meV_per_magnetic_atom": 5.2}, {"order": "spins opposed in none of the Mn–Mn pairs at 2.79 Å, all at 6.11 Å and all at 7.17 Å", "energy_meV_per_magnetic_atom": 9.9}, {"order": "spins opposed in none of the Mn–Mn pairs at 2.79 Å, none at 6.11 Å and all at 7.17 Å", "energy_meV_per_magnetic_atom": 10.3}, {"order": "spins opposed in all of the Mn–Mn pairs at 2.79 Å, half at 6.11 Å and all at 7.17 Å", "energy_meV_per_magnetic_atom": 25}]}, "structure": {"cell": {"a": 12.229, "b": 5.695, "c": 7.172, "beta": 107.09}, "sites": [["Dy", "2a", 0, 0, 0], ["Dy", "4i", 0.3056, 0, 0.1435], ["Dy", "4i", 0.3078, 0, 0.665], ["Mn", "4h", 0, 0.2449, 0.5], ["O", "4i", -0.0002, 0, 0.3233], ["O", "4i", 0.5, 0, 0.3214], ["O", "8j", 0.1528, 0.2495, 0.0753], ["O", "8j", 0.16, 0.259, 0.5799]], "relaxed_in": "r²SCAN+U (U = 1.7 eV on Mn)", "starting_structure": "a guess, made by putting other elements into another crystal's structure, and relaxing or resizing it with learned potentials"}, "ground_state": {"method": "r²SCAN+U", "program": "our DFT code", "energy_above_hull_meV_per_atom": 6}, "notes_on_the_results": {"notes": ["By their coarse meshes of k-points, the list's energies can be several meV off.", "This is the lowest state found from 19 collinear starts. The list's distances and energies, per Mn, are from rougher runs with fewer k-points, on the structure relaxed from parallel spins. With the two compared states relaxed and with the full k-points, the best other state of short period (spins opposed in none of the pairs at 2.79 Å, all at 6.11 Å and all at 7.17 Å) lies 10.1 meV per Mn higher. An order that turns over less often, as with two layers up and two down, or unevenly, as with one spin in four, lies closer to parallel spins, at +5.6 meV per Mn with the full k-points, but isn't counted as the best other state. The list leaves out further states, from +10.3 up.", "The electrons with a U may settle in several states, and this is the lowest that a search found in this cell.", "It is a half-metal, with its gap in the minority spin.", "The crystal comes out as a metal with its U, which suits insulators: a U favours moments, and an order of charges or orbitals that would open a gap can be missed."]}}